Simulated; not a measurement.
{"formula": "BaTiO3", "space_group": "P4mm", "property": "the elastic constants, and the bulk, shear and Young's moduli", "method": {"name": "small strains, starting from the crystal as relaxed in optB88-vdW", "program": "VASP 6.6.1", "run_in": "optB88-vdW", "as_run": ["VASP strained the relaxed crystal, in optB88-vdW."], "in_general": "The cell is strained slightly along each independent direction, its atoms are relaxed, and the elastic constants are read from the stresses, in the ground state's own method and magnetic order. The moduli are Hill's means for a dense polycrystal at 0 K. They say how a perfect crystal gives at first, and nothing of when it yields or breaks. Our DFT code, VASP or ABINIT gives the forces and stresses, and our own scripts fit the constants to them. Outside our DFT code they also relax the atoms, and they correct VASP's stress for its cutoff."}, "notes": ["VASP strained the relaxed crystal, in optB88-vdW."], "caution": "Some of these results are doubtful; see the notes after them.", "structure": {"cell": {"a": 3.988, "c": 4.105}, "sites": [["Ba", "1a", 0, 0, 0], ["Ti", "1b", 0.5, 0.5, 0.4829], ["O", "1b", 0.5, 0.5, 0.0349], ["O", "2c", 0.5, 0, 0.521]], "relaxed_in": "optB88-vdW", "starting_structure": "a measured one from the Crystallography Open Database"}, "values": {"bulk_modulus_in_GPa": null, "shear_modulus_in_GPa": null, "Young's_modulus_in_GPa": null}, "notes_on_the_results": {"notes": ["Stiffness: no reliable result. Two cells with opposite strains lie on average 0.65 meV per atom lower than they would if their stress were linear in the strain, so the stresses give no reliable elastic constants. That happens where the atoms are about to shift off their places, and any strain of that kind tips them.", "A linear fit to the stresses all the same gives, in GPa, C₁₁ = 281, C₁₂ = 106, C₁₃ = 86.4, C₃₃ = 127, C₄₄ = 81.7, C₆₆ = 123 (atoms relaxed under strains of about 1%, x along a and y in the plane of a and b). Hill's mean of those gives a bulk modulus of 127 GPa and a shear modulus of 79.0 GPa. These numbers may be far off, and don't count as results."]}, "run_times": {"this_calculation": ["The learned potential PET-OMat, finite-difference Hessian to precondition DFT's relaxation, 5 runs (5 atoms): 9 to 11 s each on 4 vCPUs, summing to 51 s.", "VASP, optB88-vdW relaxation in a fixed cell for the elastic constants, 5 runs (5 atoms, 250 k-points): from 22 s (1 step) to 4.5 min (10 steps) on 16 vCPUs, summing to 10 min.", "Together these used 2.8 vCPU-hours."]}}